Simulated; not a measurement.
{"formula": "AuIn", "space_group": "Pnma", "property": "orbital make-up of the electronic states", "method": {"name": "r²SCAN, with Löwdin's projections of the states", "program": "our DFT code", "known_error": "In our tests on 61 crystals, our DFT code and VASP agreed within 0.05 eV on a centre and 1 point on a share nine times in ten, but another choice of orbitals often changes a share by 10 to 60% of itself, and typically moves a centre by 0.1 eV, or by 0.3 for an early metal's d and 0.7 for a metal's p."}, "notes": ["Our DFT code projects the states on free atoms' orbitals, made orthogonal by Löwdin's method, and our own script averages over energy, so counts and shares are approximate.", "A shell's centre is the mean energy of the middle 80% of its filled states, over all its element's atoms, and its marks are the means around their 10% and 90% points. Its count includes its share of the bonds, so a formally empty shell has one too.", "Energies are from the Fermi level, and states are counted down to −12 eV, or −17 for In 5s and In 5p. A shell may have gaps between its marks, so its centre is a mean and needn't be a level. Weight in a distant band can pull a mark far out, and the centre too.", "Densities of states are of both spins, and are converged to about 5%, except beside narrow peaks and in dips. Those at the Fermi level are averaged over about 0.1 eV, so beside a steep edge they take in its tail.", "The rest of the states lies in shells that aren't named, such as most elements' outer s, or in no orbital, as between the atoms. Most metals' empty p shells aren't projected on, so their neighbours' counts and shares take in part of that weight.", "These states are calculated without spin–orbit coupling, which would split Au 5d and In 5p."], "values": {"filled_shells": {"Au 5d": {"electrons_per_atom": 9.6, "centre_eV": -5.05, "lower_mark_eV": -6.3, "upper_mark_eV": -3.8}, "In 5s": {"electrons_per_atom": 1.3, "centre_eV": -5.47, "lower_mark_eV": -8.7, "upper_mark_eV": -1.1}, "In 5p": {"electrons_per_atom": 2.0, "centre_eV": -3.86, "lower_mark_eV": -7.8, "upper_mark_eV": -0.6}}, "states_at_the_fermi_level_per_eV_per_atom": 0.28, "mean_states_per_eV_per_atom_in_ranges_from_the_fermi_level": {"−1.5 to 0 eV": 0.32, "−0.3 to 0 eV": 0.29, "0 to 0.3 eV": 0.3, "0 to 1.5 eV": 0.33}, "shares_at_the_fermi_level_percent": {"In 5p": 50, "In 5s": 20, "Au 5d": 11, "the rest": 19}, "states_at_the_fermi_level_per_eV_per_atom_of_its_element": {"Au 5d": 0.061, "In 5s": 0.11, "In 5p": 0.28}}, "structure": {"cell": {"a": 6.933, "b": 3.937, "c": 6.23}, "sites": [["Au", "4c", 0.0188, 0.25, 0.1751], ["In", "4c", 0.182, 0.25, 0.5922]], "relaxed_in": "r²SCAN", "starting_structure": "a calculated one from the Alexandria database"}, "ground_state": {"method": "r²SCAN", "program": "our DFT code", "energy_above_hull_meV_per_atom": 16, "magnetic_order": "none"}, "notes_on_the_results": {"notes": ["Within 1.5 eV of the Fermi level the density of states, per eV and atom and averaged over about 0.1 eV, is highest (0.39) at the upper end of that range. Within 1.5 eV of the Fermi level it is lowest (0.27) at −0.80 eV.", "The remaining notes are on the crystal's structure and ground state.", "The crystal lies 16 meV per atom above another structure of this formula, one from our own calculations in space group Cmcm."]}, "run_times": {"this_property": ["Our DFT code, r²SCAN single point with density of states (8 atoms, 270 k-points, 1,870-point k-mesh for the density of states): 18 s on 16 vCPUs (AMD EPYC)."]}}